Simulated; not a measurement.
{"formula": "Ba2In2O5", "space_group": "I-42m", "property": "refractive index and optical absorption", "method": {"name": "r²SCAN by independent particles, moved to HSE06's gap, without excitons, local fields, phonons or spin–orbit coupling", "program": "dft", "known_error": "In our tests on 54 crystals with direct gaps over 1.2 eV, it missed the refractive index measured below the gap by 3% on average, while Abbe numbers were about a quarter too high, and absorption near the edge was often only half the measured."}, "notes": ["The onsets share the error of HSE06's gap. In our tests on 31 oxides and halides of Zn, Cd, Ga, In, Ge, Sn or Sb, HSE06's gap was nearly always narrower than the measured one, by 0.55 eV on average.", "The remaining notes are on the crystal's structure and ground state.", "The gap of an oxide of Zn, Cd, In or tetravalent Sn in r²SCAN is often half the real one."], "caution": "The crystal's structure or ground state is in some doubt; see the notes after the results.", "values": {"refractive_index_at_long_wavelengths": 1.97, "electronic_permittivity": 3.87, "refractive_index_at_589_nm": 2.03, "refractive_index_at_589_nm_by_polarisation": {"across c": 2.04, "along c": 2.01}, "birefringence_at_long_wavelengths": 0.022, "birefringence_at_589_nm": 0.026, "abbe_number": 20, "onset_of_direct_absorption_at_1_per_μm_eV": 3.33, "onset_above_band_gap_eV": 0.31, "onset_of_direct_absorption_at_10_per_μm_eV": 3.92, "direct_absorption_at_589_nm_per_μm": 0, "efficiency_of_an_ideal_solar_cell_0.5_μm_thick_by_direct_absorption_percent": 1.8}, "structure": {"cell": {"a": 5.813, "c": 9.261}, "sites": [["Ba", "4c", 0, 0.5, 0], ["In", "4e", 0, 0, 0.2228], ["O", "2a", 0, 0, 0], ["O", "8i", 0.2252, 0.2252, 0.3172]], "relaxed_in": "r²SCAN", "starting_structure": "a calculated one from the Alexandria database"}, "ground_state": {"method": "r²SCAN", "program": "dft", "energy_above_hull_meV_per_atom": 71, "magnetic_order": "none"}, "notes_on_the_results": {"notes": ["Every transition is moved up by 0.94 eV, which makes the least direct gap 3.31 eV, as in HSE06. The band gap in HSE06 is 3.01 eV, and without phonons nothing is absorbed between the two.", "The transition across r²SCAN's least direct gap, at Γ, is allowed: its Kane energy 2|p|²/m is 2.68 eV, as a mean over polarisations (4.0 across c and 0.00 along c). That is summed over the 2 transitions within about 0.03 eV of the lowest.", "Some polarisation reaches 1 per μm at 3.32 eV, and at 3.47 eV all of them do, a spread of 0.15 eV. By axis, it is first reached at 3.32 eV across c and 3.47 eV along c.", "Up to 10 eV, the mean ε₂, smoothed by 0.1 eV, has peaks of 3.6 at 6.4 eV and 4.5 at 8.2 eV.", "Sunlight (AM1.5G) offers 1.8 mA/cm² above the band gap of 3.01 eV, of which a film 500 nm thick on a mirror, with no reflection at its front, absorbs 0.7 by direct transitions. With only the radiative loss of a perfect absorber with that gap, a film's efficiency would be 1.8%. With so indirect a gap a real film also absorbs with a phonon's help, as silicon does, and could be far more efficient.", "The remaining notes are on the crystal's structure and ground state.", "Another structure of this formula, one from the Materials Project in space group Ima2, lies 70 meV per atom below the crystal."]}, "run_times": {"this_property": ["HSE06 single point with band energies (9 atoms, 75 k-points, bands at 5 k-points): 18 s on 16 vCPUs (AMD EPYC).", "r²SCAN single point with independent-particle optics (9 atoms, 5×5×5 k-mesh, 80 bands, k·p interpolation between the k-points): 26 s on 4 vCPUs (AMD EPYC).", "r²SCAN single point with independent-particle optics (9 atoms, 5×5×5 k-mesh, 1 k-point for the optics, 25 empty bands): 13 s on 4 vCPUs (AMD EPYC).", "Together these used 7.4 vCPU-minutes."]}}